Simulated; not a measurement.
{"formula": "Ca2LaUO6", "space_group": "Pc", "property": "magnetic ordering temperature, exchange couplings and magnons", "method": {"name": "r²SCAN+U (U = 1 eV on uranium) fit to collinear orders' energies, with a classical Monte Carlo", "program": "The DFT code and UppASD 6.0.2", "known_error": "Our tests had too few crystals with such spins to give its error."}, "notes": ["These values belong to the calculated collinear order, which may well not be the real one, and another order would have others.", "The couplings are from the energies of collinear orders, with the relaxed crystal held. 17 runs were made, in cells of up to 40 atoms. The k-meshes have 16 to 36 points.", "The Curie–Weiss temperature is much rougher than an ordering temperature, and can have the wrong sign where couplings compete.", "With the same couplings, quantum spins S would have mean-field and Curie–Weiss temperatures (S + 1)/S times as large as these classical ones.", "With a U the couplings and magnons may still be too strong. Classical spins order too low, which can hide that in the temperature.", "The remaining notes are on the crystal's structure and ground state.", "The ground state's moments on uranium are the spins alone, without the orbital moments that spin–orbit coupling brings. The real moments on uranium, and their order, may be quite different, or they may vanish.", "In our tests on UO₂, CeO₂ and CeF₃, the gap in r²SCAN+U was about 1 to 3 eV too narrow (against the measured gaps in Chen and Kaltsoyannis, J. Phys. Chem. C 126, 11426, 2022; Lukens et al., Chemical Science, 2023; and Itoh et al., Journal of Luminescence, 2009).", "With spin–orbit coupling a gap in r²SCAN+U is usually too narrow, so it needn't be nearer the real one than the gap without.", "r²SCAN+U can choose the wrong magnetic order, or give one to a crystal that really has none."], "caution": "The crystal's structure or ground state is in some doubt; see the notes after the results.", "values": {"curie_temperature_K": null}, "structure": {"cell": {"a": 5.825, "b": 6.042, "c": 10.254, "beta": 124.15}, "sites": [["Ca", "2a", 0, 0.2007, 0], ["Ca", "2a", 0.2276, 0.2476, 0.744], ["La", "2a", 0.4582, 0.3048, 0.489], ["U", "2a", 0.7267, 0.246, 0.2423], ["O", "2a", 0.0872, 0.0677, 0.3031], ["O", "2a", 0.3715, 0.4304, 0.1848], ["O", "2a", 0.4655, 0.045, 0.664], ["O", "2a", 0.6215, 0.3125, 0.0061], ["O", "2a", 0.8348, 0.1806, 0.4803], ["O", "2a", 0.9886, 0.4616, 0.8219]], "relaxed_in": "r²SCAN+U (U = 1 eV on uranium)", "starting_structure": "a guess, made by putting other elements into another crystal's structure, and relaxing or resizing it with learned potentials"}, "ground_state": {"method": "r²SCAN+U", "program": "dft", "energy_above_hull_meV_per_atom": 13, "magnetic_order": "ferromagnetic", "kind_of_order_is_decided_in_this_method": false}, "notes_on_the_results": {"notes": ["Because of the f moments of U, none of the figures below is given as a value.", "They are fitted to E = −Σ J e·e over pairs of unit vectors, so a positive J favours parallel spins. There are 7 couplings, out to 8.4 Å, which take in those of longer bonds. Of the couplings, 2 are too small to tell from none, and taken as none. The fit has no separate term for one bond within that reach, at 8.39 Å, so its coupling is either missing or taken in by others. The fit misses the energies by 0.01 meV per spin, where those energies span 0.30 meV per spin. The spins are U 1.0 μB, by the orders' net moments. Spin–orbit coupling is left out, and the functional describes the f moments of U badly, so what follows may be far from the truth.", "The chief couplings in meV, each with the first atom's number of such neighbours: U–U +0.02 (2 at 5.83 Å), +0.06 (2 at 5.93 Å), +0.06 (2 at 5.98 Å), +0.02 (2 at 6.01 Å), −0.02 (2 at 8.39 Å).", "All of one atom's couplings add up to: U +0.28 meV.", "In the model this order is stable against every small turn, so no spiral, canting or other order lies lower.", "In a classical Monte Carlo (UppASD) it orders at 0.69 K, against 1.1 K in mean field. The Curie–Weiss temperature is +1.1 K for these classical spins.", "Magnons, by UppASD's linear spin-wave theory without anisotropy: their band is 1.1 meV wide, and the stiffness D of ħω = Dq² is 1.8 meV Å², the geometric mean of three principal values that run from 0.84 to 6.5. That is an exchange stiffness A of 0.00 pJ/m.", "The remaining notes are on the crystal's structure and ground state.", "The magnetic order is undecided, since the lowest states are too close to rank with confidence.", "The gap depends on the order: in r²SCAN+U and on the same k-points, another state, with opposed spins and no net moment, has a gap that is 0.10 eV wider."]}, "run_times": {"this_property": ["r²SCAN+U single point, 16 runs (spin-polarised): from 47 s (20 atoms, 36 k-points) to 1.8 min (40 atoms, 16 k-points) on 16 vCPUs (Intel Xeon), summing to 20 min.", "r²SCAN+U single point (20 atoms, 36 k-points, spin-polarised): 80 s on 4 vCPUs (Intel Xeon).", "UppASD, classical Heisenberg Monte Carlo temperature scan with the model's ground state and spin waves (2 spins and 10 couplings per cell, supercells of some thousands of spins): 14 s on 16 vCPUs (Intel Xeon).", "Together these used 5.6 vCPU-hours."]}}